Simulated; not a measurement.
{"formula": "Dy3CuSnS7", "space_group": "P6_3", "property": "band gap under pressure", "method": {"name": "r²SCAN, from cells of slightly less and more volume with the shape and atoms relaxed, at 0 K", "program": "our DFT code", "known_error": "In our tests of r²SCAN on nine mostly stiff crystals without moments, the gap's dE/d ln V was on average 1.0 eV from the measured one and its dE/dP 7 meV per GPa, though a soft crystal's error per GPa can be many times that; none of those tests used our PAW files with 4f in the core."}, "notes": ["With 4f held in the core, the band edges are those of the other electrons, and the real crystal may have a 4f level between them.", "The slopes leave out spin–orbit coupling, which can change them.", "The remaining notes are on the crystal's structure and ground state.", "Dy is calculated as trivalent, with its 4f electrons held in the core, so their moment and levels are left out. Its PAW file is pslibrary's, regenerated with an added f projector that was set by agreement with VASP.", "r²SCAN puts Cu's and Ag's filled d levels too high, so such a compound's gap is typically 0.6 to 1.1 eV too narrow, and can close.", "The ground state's values with spin–orbit coupling are our DFT code's without it, plus the changes that VASP finds in r²SCAN, since our DFT code can't add it with our PAW files that hold 4f electrons in the core."], "values": {"gap_slope_with_pressure_meV_per_GPa": 27.7, "gap_slope_with_log_volume_eV": -1.8, "least_direct_gap_slope_with_log_volume_eV": -1.81, "hydrostatic_bulk_modulus_GPa": 65.1}, "structure": {"cell": {"a": 9.712, "c": 6.245}, "sites": [["Dy", "6c", 0.1532, 0.3602, 0], ["Cu", "2a", 0, 0, 0.1158], ["Sn", "2b", "1/3", "2/3", 0.4348], ["S", "2b", "1/3", "2/3", 0.8162], ["S", "6c", 0.0825, 0.5607, 0.2544], ["S", "6c", 0.1165, 0.2613, 0.5823]], "relaxed_in": "r²SCAN", "starting_structure": "a calculated one from the Materials Project"}, "ground_state": {"method": "r²SCAN", "program": "our DFT code", "energy_above_hull_meV_per_atom": 11, "band_gap_eV": 1.83, "band_gap_with_spin_orbit_eV": 1.82, "magnetic_order_without_4f_moments": "none"}, "notes_on_the_results": {"notes": ["With 2% less and more volume (steps of 0.02 in ln V), and the shape and atoms relaxed, the pressure changes by +1.35 and −1.25 GPa, which is a bulk modulus of 65.1 GPa. Each 1% of volume changes a by 0.25% and c by 0.49%.", "The r²SCAN gap changes by +36 meV when squeezed and by −37 meV when stretched, so dE/d ln V is −1.80 eV and dE/dP is 27.7 meV per GPa.", "The gap stays direct, so the least direct gap has nearly the same slope."]}, "run_times": {"this_property": ["Our DFT code, r²SCAN relaxation in a fixed cell, 7 runs (24 atoms, 96 k-points): from 17 s (1 step) to 42 s (5 steps) on 16 vCPUs (AMD EPYC), summing to 3.3 min.", "Our DFT code, r²SCAN single point with band energies, 3 runs (24 atoms, 36 k-points, bands at 33 k-points): 17 to 19 s each on 16 vCPUs (AMD EPYC), summing to 55 s.", "Together these used 67 vCPU-minutes."]}}